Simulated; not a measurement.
{"material": "ScNi₂Ga on GaP(001)", "family": "metallic compounds on III–V and II–VI semiconductors", "design": {"semiconductor": "GaP", "face": "(001)", "contact": "ScNi2Ga"}, "name": "ScNi₂Ga on GaP(001)", "semiconductor": "GaP", "semiconductor_face": "(001)", "contact": "ScNi2Ga", "contact_structure": "relaxed from COD 1523490", "contact_space_group": "Fm-3m", "spin": "none, so any magnetic order is left out", "terminating_element": null, "segregated_element": null, "method": "Periodic cells of alternating semiconductor and contact, each with two interfaces and its own orientation of the contact, which takes the strain. The learned potential PET-MAD chose each cell's endings and arrangement. Our DFT code then relaxed all but the semiconductor's middle in r²SCAN (PAW, 480 eV). A barrier joins r²SCAN's Fermi level to the bulk's HSE06 band edges through the electrostatic potential in that middle, with spin–orbit coupling in the valence edge. It and the interface energy are means of the cell's two interfaces. The interface energy is against the bulk semiconductor and the strained contact, whose strain energy is the learned potential's, at the chemical potentials given, which are in the middle of any range that is left free, and against the pure element for any added atoms. That with no reservoir has each cell at the potentials that favour it least, of those that the two crystals allow. A relaxation has settled once its forces are under 0.12 eV/Å and the next step promises under 0.03 eV, or once they are under 0.35 eV/Å and two steps have gained under 0.03 eV.", "check_against_measurements": {"summary": "This method failed its comparison with measurements on such contacts. Against 47 published barriers of cleanly laid contacts on III–V crystals, nearly all pure metals and two on an antimony-covered face, it was 0.30 eV off (root mean square), and 0.19 eV too low on average. The difference between two contacts on one crystal was 0.22 eV off, which is worse than the 0.17 eV of predicting none, though the difference between two semiconductors under one metal did beat that. These compounds, the ordered alloys and interface energies are unchecked. So these values are this method's, and aren't known to be a real contact's.", "properties": {}}, "notes": ["every interface is clean and at 0 K; the search lets the outer 3 to 4 Å of each crystal mix, which for a reactive metal can take up most or all of the contact, as that may be only 11 Å thick", "the search is short and can miss the lowest arrangement, and the barriers have no image lowering or band bending", "the k-mesh is shifted to leave out the zone's centre, so states at a band's very edge aren't sampled; a negative barrier means that the Fermi level lies in the band, and its size is rough", "VASP supplied the band edges' small steps from the k-mesh to the true extrema, and the spin–orbit shift"], "caution": "Some of these results are doubtful; see the notes after them.", "electron_barrier_eV": 0.89, "hole_barrier_eV": 1.35, "hse06_band_gap_eV": 2.23, "interface_energy_J_per_m2": 0.24, "interface_energy_with_no_reservoir_J_per_m2": 1.12, "values_are": "means over the cells", "cells_without_a_result": 0, "barrier_standard_error_eV": 0.14, "barrier_standard_error_is": "from the 0.14 eV by which such a contact's cells usually scatter", "chemical_potentials_against_the_elements_eV": {"Ga": -0.53, "P": -0.53, "Sc": -0.88, "Ni": -0.44}, "cells": [{"contact_face": "(100)", "contact_strains_percent": [1.8, 1.8], "area_angstrom2": 74.3, "formula": "Ga60Ni37P45Sc23", "electron_barrier_eV": 0.89, "hole_barrier_eV": 1.35, "interface_energy_J_per_m2": 0.24, "rough_electron_barriers_at_the_semiconductors_upper_and_lower_faces_from_the_field_in_its_middle_eV": [0.8, 0.98], "k_mesh": [4, 4, 1], "largest_force_eV_per_angstrom": 0.1, "relaxation_settled": true, "thickest_mixed_layer_angstrom": 2.2, "contact_atoms": 80, "contact_atoms_over_3.6_angstrom_from_the_semiconductors": 50, "structure_from_the_learned_potential": {"lattice_angstrom": [[3.854, 7.707, 0.0], [-7.707, 3.854, 0.0], [-1.384, -4.061, 38.621]], "species": ["Ga", "Ga", "Ga", "Sc", "Sc", "Sc", "Sc", "Ga", "Ni", "Ni", "Ni", "Ni", "Ni", "Ni", "Ni", "Ni", "Sc", "Ga", "Ga", "Ga", "Ga", "Sc", "Sc", "Sc", "Sc", "P", "P", "P", "P", "P", "Ga", "Ga", "Ga", "Ga", "Ga", "P", "P", "P", "P", "P", "Ga", "Ga", "Ga", "Ga", "Ga", "P", "P", "P", "P", "P", "Ga", "Ga", "Ga", "Ga", "Ga", "P", "P", "P", "P", "P", "Ga", "Ga", "Ga", "Ga", "Ga", "P", "P", "P", "P", "P", "Ga", "Ga", "Ga", "Ga", "Ga", "P", "P", "P", "P", "P", "Ga", "Ga", "Ga", "Ga", "Ga", "P", "P", "P", "P", "P", "Ga", "Ga", "Ga", "Ga", "Ga", "P", "P", "P", "P", "P", "Ga", "Ga", "Ga", "Ga", "Ga", "Sc", "Sc", "P", "Ni", "P", "P", "Ni", "Ni", "P", "P", "Ni", "Ni", "Sc", "Sc", "Sc", "Sc", "Ga", "Ga", "Ga", "Ga", "Ni", "Ni", "Ni", "Ni", "Ni", "Ni", "Ni", "Ni", "Sc", "Sc", "Sc", "Sc", "Ga", "Ga", "Ga", "Ga", "Ni", "Ni", "Ni", "Ni", "Ni", "Ni", "Ni", "Ni", "Sc", "Sc", "Sc", "Sc", "Ga", "Ga", "Ga", "Ga", "Ni", "Ni", "Ni", "Ni", "Ni", "Ni", "Ni", "Ni"], "cartesian_positions_angstrom": [[-3.628, 9.687, -15.616], [0.208, 7.766, -15.455], [-5.583, 5.823, -15.485], [1.265, 4.844, -15.387], [-2.841, 6.806, -15.378], [-4.694, 2.984, -15.359], [-0.611, 0.986, -15.354], [-1.727, 3.897, -15.32], [-0.835, 5.843, -13.988], [-1.546, 8.551, -13.951], [1.922, 6.988, -13.913], [-2.602, 1.982, -13.922], [0.166, 2.994, -13.859], [-3.58, 4.798, -13.802], [-6.04, 4.661, -13.251], [-5.106, 7.024, -13.332], [-3.675, 9.678, -12.814], [-4.548, 2.768, -12.665], [1.107, 5.047, -12.704], [-2.753, 6.84, -12.624], [-0.688, 0.991, -12.581], [0.161, 7.75, -12.13], [-1.612, 3.93, -12.024], [-5.977, 4.113, -10.683], [-5.308, 7.384, -10.771], [-3.446, 5.554, -10.692], [0.213, 5.714, -10.406], [-0.177, 2.093, -10.455], [-3.977, 1.994, -10.333], [-3.803, 9.621, -10.222], [-1.796, 5.712, -9.011], [1.976, 5.916, -8.88], [-1.998, 2.003, -8.951], [-1.921, 9.456, -8.852], [-5.804, 5.807, -8.612], [1.938, 3.957, -7.44], [-5.816, 3.764, -7.466], [1.898, 7.792, -7.525], [-1.89, 7.587, -7.515], [-1.928, 3.872, -7.526], [0.004, 7.704, -6.123], [-3.83, 3.862, -6.13], [-3.807, 7.697, -6.117], [-0.053, 0.008, -6.119], [-0.048, 3.856, -6.114], [-3.854, 1.927, -4.769], [-3.854, 5.781, -4.769], [-3.854, 9.634, -4.769], [0.0, 1.927, -4.769], [0.0, 5.781, -4.769], [1.927, 5.781, -3.406], [-1.927, 1.927, -3.406], [-1.927, 5.781, -3.406], [-1.927, 9.634, -3.406], [-5.781, 5.781, -3.406], [1.927, 7.708, -2.044], [-1.927, 3.854, -2.044], [-1.927, 7.708, -2.044], [-5.781, 3.854, -2.044], [1.927, 3.854, -2.044], [-3.854, 7.708, -0.681], [0.0, 0.0, -0.681], [0.0, 3.854, -0.681], [0.0, 7.708, -0.681], [-3.854, 3.854, -0.681], [-3.854, 9.634, 0.681], [0.0, 1.927, 0.681], [0.0, 5.781, 0.681], [0.0, 9.634, 0.681], [-3.854, 5.781, 0.681], [-1.927, 5.781, 2.044], [-1.927, 9.634, 2.044], [-5.781, 5.781, 2.044], [1.927, 5.781, 2.044], [-1.927, 1.927, 2.044], [-1.927, 7.708, 3.406], [-5.781, 3.854, 3.406], [1.927, 3.854, 3.406], [1.927, 7.708, 3.406], [-1.927, 3.854, 3.406], [0.0, 3.854, 4.769], [0.0, 7.708, 4.769], [-3.854, 3.854, 4.769], [-3.854, 7.708, 4.769], [-3.854, 11.561, 4.769], [-0.009, 5.767, 6.159], [0.003, 9.634, 6.131], [-3.82, 5.79, 6.139], [-3.91, 9.639, 6.123], [0.014, 1.921, 6.142], [-1.977, 9.656, 7.417], [-5.741, 5.85, 7.47], [-1.915, 1.909, 7.484], [1.902, 5.749, 7.529], [-1.914, 5.792, 7.542], [-1.949, 7.784, 8.787], [-5.768, 3.882, 8.822], [-1.968, 3.806, 8.897], [1.932, 7.671, 8.937], [-5.804, 7.72, 9.025], [-3.865, 3.109, 10.084], [-0.1, 8.284, 10.097], [-0.142, 3.164, 10.179], [0.03, 0.286, 10.299], [-3.189, 7.71, 10.816], [-5.274, 5.781, 10.748], [1.603, 5.919, 11.223], [-3.417, 9.93, 11.635], [0.086, 1.858, 12.104], [-0.703, 7.093, 12.118], [-3.855, 4.166, 12.22], [-0.158, 9.56, 12.251], [-2.657, 6.006, 12.339], [1.299, 3.683, 12.444], [-1.905, 1.591, 13.039], [-5.965, 3.7, 12.828], [2.946, 7.256, 12.966], [-1.096, 4.116, 13.638], [-3.01, 9.329, 14.203], [-4.956, 5.849, 14.112], [0.607, 7.564, 14.339], [0.148, 0.946, 14.548], [1.735, 4.828, 14.558], [-4.162, 2.748, 14.52], [-2.208, 6.559, 14.661], [2.854, 6.642, 15.744], [-1.833, 2.315, 15.282], [-5.932, 3.665, 15.896], [-0.302, 5.539, 15.862], [-4.104, 7.586, 15.909], [0.748, 2.869, 15.946], [-3.095, 4.612, 15.894], [-1.254, 8.425, 15.989], [-3.971, 2.66, 17.305], [-0.266, 0.88, 17.297], [-2.175, 6.551, 17.424], [1.73, 4.747, 17.362], [-3.105, 9.519, 17.292], [0.731, 7.505, 17.33], [-5.039, 5.629, 17.233], [-1.184, 3.699, 17.326], [-5.971, 3.71, 18.705], [-2.146, 1.722, 18.895], [-4.088, 7.59, 18.787], [-0.22, 5.6, 18.845], [-3.104, 4.572, 18.816], [0.745, 2.78, 18.791], [-1.167, 8.506, 18.795], [2.667, 6.688, 18.786], [0.737, 7.541, 20.303], [-3.11, 9.501, 20.215], [-1.177, 3.68, 20.279], [-5.024, 5.629, 20.177], [-2.133, 6.552, 20.302], [1.712, 4.689, 20.29], [-4.076, 2.714, 20.276], [-0.206, 0.84, 20.269], [-1.223, 8.499, 21.687], [2.693, 6.617, 21.725], [-3.105, 4.618, 21.742], [0.773, 2.765, 21.734], [-2.18, 1.746, 21.802], [-6.013, 3.711, 21.609], [-0.181, 5.624, 21.794], [-4.043, 7.56, 21.608]]}, "structure_relaxed_in_r2scan": {"lattice_angstrom": [[3.854, 7.707, 0.0], [-7.707, 3.854, 0.0], [-1.389, -4.067, 38.591]], "species": ["Ga", "Ga", "Ga", "Sc", "Sc", "Sc", "Sc", "Ga", "Ni", "Ni", "Ni", "Ni", "Ni", "Ni", "Ni", "Ni", "Sc", "Ga", "Ga", "Ga", "Ga", "Sc", "Sc", "Sc", "Sc", "P", "P", "P", "P", "P", "Ga", "Ga", "Ga", "Ga", "Ga", "P", "P", "P", "P", "P", "Ga", "Ga", "Ga", "Ga", "Ga", "P", "P", "P", "P", "P", "Ga", "Ga", "Ga", "Ga", "Ga", "P", "P", "P", "P", "P", "Ga", "Ga", "Ga", "Ga", "Ga", "P", "P", "P", "P", "P", "Ga", "Ga", "Ga", "Ga", "Ga", "P", "P", "P", "P", "P", "Ga", "Ga", "Ga", "Ga", "Ga", "P", "P", "P", "P", "P", "Ga", "Ga", "Ga", "Ga", "Ga", "P", "P", "P", "P", "P", "Ga", "Ga", "Ga", "Ga", "Ga", "Sc", "Sc", "P", "Ni", "P", "P", "Ni", "Ni", "P", "P", "Ni", "Ni", "Sc", "Sc", "Sc", "Sc", "Ga", "Ga", "Ga", "Ga", "Ni", "Ni", "Ni", "Ni", "Ni", "Ni", "Ni", "Ni", "Sc", "Sc", "Sc", "Sc", "Ga", "Ga", "Ga", "Ga", "Ni", "Ni", "Ni", "Ni", "Ni", "Ni", "Ni", "Ni", "Sc", "Sc", "Sc", "Sc", "Ga", "Ga", "Ga", "Ga", "Ni", "Ni", "Ni", "Ni", "Ni", "Ni", "Ni", "Ni"], "cartesian_positions_angstrom": [[-3.612, 9.689, -15.62], [0.213, 7.762, -15.424], [-5.576, 5.819, -15.491], [1.274, 4.862, -15.397], [-2.857, 6.801, -15.385], [-4.691, 2.966, -15.379], [-0.588, 0.991, -15.35], [-1.719, 3.9, -15.318], [-0.818, 5.842, -14.017], [-1.585, 8.56, -13.97], [1.958, 6.983, -13.92], [-2.616, 1.994, -13.961], [0.209, 3.003, -13.894], [-3.606, 4.778, -13.886], [-6.035, 4.699, -13.222], [-5.088, 7.013, -13.336], [-3.675, 9.672, -12.829], [-4.556, 2.782, -12.679], [1.11, 5.049, -12.715], [-2.742, 6.798, -12.645], [-0.686, 1.014, -12.594], [0.171, 7.754, -12.144], [-1.6, 3.935, -12.046], [-5.969, 4.139, -10.656], [-5.302, 7.334, -10.782], [-3.356, 5.539, -10.742], [0.243, 5.712, -10.418], [-0.262, 2.094, -10.506], [-4.015, 2.001, -10.346], [-3.816, 9.611, -10.227], [-1.782, 5.71, -9.025], [1.987, 5.915, -8.879], [-2.024, 2.002, -8.974], [-1.948, 9.444, -8.855], [-5.759, 5.815, -8.614], [1.931, 3.962, -7.433], [-5.82, 3.76, -7.47], [1.893, 7.798, -7.522], [-1.89, 7.582, -7.504], [-1.927, 3.867, -7.527], [0.006, 7.704, -6.131], [-3.841, 3.858, -6.148], [-3.82, 7.698, -6.127], [-0.046, 0.005, -6.136], [-0.037, 3.858, -6.127], [-3.854, 1.927, -4.769], [-3.854, 5.781, -4.769], [-3.854, 9.634, -4.769], [0.0, 1.927, -4.769], [0.0, 5.781, -4.769], [1.927, 5.781, -3.406], [-1.927, 1.927, -3.406], [-1.927, 5.781, -3.406], [-1.927, 9.634, -3.406], [-5.781, 5.781, -3.406], [1.927, 7.708, -2.044], [-1.927, 3.854, -2.044], [-1.927, 7.708, -2.044], [-5.781, 3.854, -2.044], [1.927, 3.854, -2.044], [-3.854, 7.708, -0.681], [0.0, 0.0, -0.681], [0.0, 3.854, -0.681], [0.0, 7.708, -0.681], [-3.854, 3.854, -0.681], [-3.854, 9.634, 0.681], [0.0, 1.927, 0.681], [0.0, 5.781, 0.681], [0.0, 9.634, 0.681], [-3.854, 5.781, 0.681], [-1.927, 5.781, 2.044], [-1.927, 9.634, 2.044], [-5.781, 5.781, 2.044], [1.927, 5.781, 2.044], [-1.927, 1.927, 2.044], [-1.927, 7.708, 3.406], [-5.781, 3.854, 3.406], [1.927, 3.854, 3.406], [1.927, 7.708, 3.406], [-1.927, 3.854, 3.406], [0.0, 3.854, 4.769], [0.0, 7.708, 4.769], [-3.854, 3.854, 4.769], [-3.854, 7.708, 4.769], [-3.854, 11.561, 4.769], [-0.003, 5.771, 6.16], [0.001, 9.638, 6.127], [-3.817, 5.79, 6.137], [-3.909, 9.644, 6.128], [0.022, 1.922, 6.139], [-1.973, 9.661, 7.431], [-5.734, 5.844, 7.483], [-1.911, 1.914, 7.486], [1.901, 5.77, 7.562], [-1.911, 5.8, 7.552], [-1.939, 7.794, 8.789], [-5.773, 3.894, 8.831], [-1.953, 3.81, 8.89], [1.93, 7.697, 8.958], [-5.788, 7.716, 9.014], [-3.856, 3.144, 10.106], [-0.099, 8.286, 10.121], [-0.134, 3.199, 10.209], [0.034, 0.247, 10.348], [-3.298, 7.69, 10.751], [-5.273, 5.765, 10.786], [1.577, 5.894, 11.264], [-3.383, 9.893, 11.654], [0.093, 1.848, 12.084], [-0.683, 7.034, 12.126], [-3.826, 4.19, 12.244], [-0.149, 9.573, 12.233], [-2.66, 6.051, 12.31], [1.3, 3.668, 12.49], [-1.899, 1.578, 13.028], [-5.932, 3.701, 12.847], [2.945, 7.252, 12.912], [-1.109, 4.104, 13.632], [-3.011, 9.307, 14.194], [-4.98, 5.851, 14.118], [0.602, 7.563, 14.348], [0.121, 0.914, 14.54], [1.737, 4.837, 14.573], [-4.176, 2.72, 14.52], [-2.224, 6.55, 14.64], [2.866, 6.652, 15.758], [-1.842, 2.303, 15.275], [-5.913, 3.673, 15.886], [-0.318, 5.549, 15.867], [-4.111, 7.583, 15.908], [0.733, 2.896, 15.889], [-3.108, 4.584, 15.861], [-1.277, 8.383, 16.005], [-3.958, 2.629, 17.295], [-0.261, 0.916, 17.279], [-2.206, 6.508, 17.423], [1.729, 4.764, 17.36], [-3.098, 9.522, 17.272], [0.72, 7.505, 17.332], [-5.05, 5.634, 17.219], [-1.188, 3.69, 17.312], [-5.956, 3.719, 18.669], [-2.139, 1.709, 18.907], [-4.093, 7.606, 18.751], [-0.242, 5.569, 18.845], [-3.083, 4.518, 18.833], [0.746, 2.823, 18.794], [-1.186, 8.465, 18.779], [2.673, 6.732, 18.751], [0.728, 7.528, 20.3], [-3.117, 9.515, 20.163], [-1.172, 3.657, 20.298], [-5.012, 5.63, 20.135], [-2.142, 6.527, 20.281], [1.731, 4.701, 20.27], [-4.094, 2.68, 20.25], [-0.191, 0.854, 20.244], [-1.28, 8.496, 21.633], [2.72, 6.622, 21.686], [-3.121, 4.579, 21.725], [0.806, 2.776, 21.728], [-2.204, 1.737, 21.795], [-6.016, 3.717, 21.563], [-0.157, 5.6, 21.788], [-4.029, 7.574, 21.575]]}}], "notes_on_the_results": {"notes": ["in its cell the two crystals have mixed, so the interface isn't abrupt: the barrier there is that of the mixed layer found, and not of the contact's own crystal and face, and the interface energy includes the heat of that reaction, as far as this thin cell and short search let it go", "the search could add or remove atoms at the chemical potentials given, as if from a reservoir, and the interface energy includes what that gained; had the two crystals been their only source, with pure elements left over, the same cells would give 1.12 J/m², or less if those elements reacted in turn"]}, "run_times": ["structure search with the learned potential PET-MAD (165 atoms): 752 s on 16 vCPUs (AMD EPYC).", "r²SCAN relaxation in our DFT code (165 atoms): 228 s on 16 vCPUs (AMD EPYC).", "r²SCAN single point in our DFT code (165 atoms): 514 s on 60 vCPUs (AMD EPYC)."]}